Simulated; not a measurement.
{"formula": "Rh6ZnAs4", "space_group": "P-6m2", "property": "relaxed structure and formation energy", "method": {"name": "r²SCAN", "program": "dft", "known_error": "On compounds other than oxides and halides in our tests, it missed measured formation enthalpies by 0.06 eV per atom and volumes by 1.6% on average. Its competing phases and elements may have used any of our builds. Put on one zero, their energies agreed within 0.13 meV per atom in nine of ten, but about one magnetic run in fifty ended in another state."}, "notes": ["A learned potential took the relaxation's first steps, and DFT finished it. No distortion of lower symmetry was looked for, except any that an order of spins or orbitals brings, so the crystal may be unstable against one.", "The hull is built from a list of measured and predicted phases of these elements, in the same method. Most of those were relaxed by a learned potential and then loosely by DFT, which in a few left the potential's cell as it was.", "In our tests the cohesive energies of 22 transition metals missed by 0.4 eV per atom on average, and a compound carries its elements' errors in proportion.", "The states at the Fermi level are averaged over about 0.1 eV.", "A label such as Rh1 counts that element's sites, in the structure's order.", "The formation energy is relative to fcc Rh, hcp Zn and black As (not its usual form).", "Our list of phases has no other structure of this formula, so none was compared."], "values": {"formation_energy_eV_per_atom": -0.456, "energy_above_hull_meV_per_atom": 76, "cohesive_energy_eV_per_atom": 4.6, "band_gap_eV": 0.0, "states_at_fermi_level_per_eV_per_atom": 0.39, "unenhanced_sommerfeld_coefficient_mJ_per_K2_per_mol_of_atoms": 0.92, "density_g_per_cm3": 9.89, "volume_Å3_per_atom": 14.99, "magnetic_order": "none", "dimensions_of_bonding": 3, "is_polar": false, "nearest_neighbours_Å": {"Rh–As": 2.37, "Rh–Zn": 2.91}, "neighbours": {"Rh1": "5 As (4 at 2.50 and 1 at 2.55 Å) and 6 Rh (4 at 2.89 and 2 at 2.97 Å)", "Rh2": "4 As (2 at 2.37 and 2 at 2.61 Å), 4 Rh at 2.89 Å and 2 Zn at 2.91 Å", "Zn": "6 Rh at 2.91 Å and 6 As at 2.98 Å [ZnAs₆ trigonal prism]", "As1": "9 Rh (3 at 2.55 and 6 at 2.61 Å)", "As2": "6 Rh (2 at 2.37 and 4 at 2.50 Å) and 2 Zn at 2.98 Å"}, "shortest_distances_of_other_pairs_Å": {"Zn–Zn": 3.48}, "lowest_mixture_of_other_formulas": [{"formula": "Rh2As", "space_group": "Fm-3m", "share_of_atoms": 0.527, "formation_energy_eV_per_atom": -0.525, "structure_is_from": "the Materials Project"}, {"formula": "RhAs2", "space_group": "P2_1/c", "share_of_atoms": 0.255, "formation_energy_eV_per_atom": -0.568, "structure_is_from": "the Materials Project"}, {"formula": "Rh6Zn5As", "space_group": "Immm", "share_of_atoms": 0.218, "formation_energy_eV_per_atom": -0.507, "structure_is_from": "Alexandria"}], "energy_above_that_mixture_meV_per_atom": 76}, "structure": {"cell": {"a": 7.394, "c": 3.484}, "sites": [["Rh", "3j", 0.5327, 0.4673, 0], ["Rh", "3k", 0.1817, 0.8183, 0.5], ["Zn", "1a", 0, 0, 0], ["As", "1c", "1/3", "2/3", 0], ["As", "3k", 0.8112, 0.1888, 0.5]], "relaxed_in": "r²SCAN", "before_relaxation": {"source": "a calculated one from the Alexandria database", "space_group": "P-6m2", "cell": {"a": 7.47, "c": 3.505}, "sites": [["Rh", "3j", 0.5328, 0.4672, 0], ["Rh", "3k", 0.1823, 0.8177, 0.5], ["Zn", "1a", 0, 0, 0], ["As", "1c", "1/3", "2/3", 0], ["As", "3k", 0.8106, 0.1894, 0.5]]}}, "notes_on_the_results": {"notes": ["Through its 5 As, Rh1 shares edges with 8 Rh and 2 Zn, and corners with 12 Rh (Rh–As–Rh 120 to 138°) and 4 Zn. Through its 4 As, Rh2 shares edges with 6 Rh and 2 Zn, and corners with 14 Rh (Rh–As–Rh 84 to 138°). Through its 6 As, Zn shares faces with 2 Zn, edges with 12 Rh, and corners with 12 Rh.", "The relaxed crystal is itself among the listed phases, one built by analogy.", "No lower state came from starting with parallel spins."]}, "run_times": {"relaxation_and_ground_state": ["The learned potential PET-MAD, first guess at the structure, which DFT may not use (11 atoms): 14 s on 4 vCPUs (AMD EPYC).", "r²SCAN single point, 5 runs (11 atoms): from 12 s (250 k-points, light settings) to 75 s (686 k-points) on 4 vCPUs, summing to 2.6 min.", "r²SCAN relaxation (11 atoms, 275 k-points, 6 steps): 35 s on 4 vCPUs (AMD EPYC).", "r²SCAN single point with band energies (11 atoms, 297 k-points, bands at 140 k-points): 15 s on 16 vCPUs (AMD EPYC).", "Together these used 18 vCPU-minutes."]}}